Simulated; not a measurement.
{"material": "GaSe-type GaInSe₂ (Se–Ga–In–Se from the bottom) on SnSe₂, parallel", "series": ["One layer on SnSe₂, parallel, on a common lattice: the upper layer changes", "GaSe-type GaInSe₂ (Se–Ga–In–Se from the bottom) on one layer, parallel, on a common lattice: the lower layer changes"], "method": "Plane-wave PAW DFT in VASP, with static nuclei and a dipole correction, for a free-standing stack. It's relaxed in r²SCAN+rVV10 at 480 eV and 12×12 k-points, and again in each of rev-vdW-DF2, optB86b-vdW and LDA, on that method's own lattice. The layers are strained to one lattice, at which their tensions cancel, so there is no moiré. HSE06-D3(BJ) gives single points on the r²SCAN+rVV10 structures, at 350 eV and 9×9 k-points. Levels are generalised Kohn–Sham ones, on the mesh and the lines of symmetry, or for HSE06 on its mesh and at the main method's edges and valleys. Spin–orbit coupling is left out unless it's named, and starts with spin were tried in r²SCAN+rVV10. Each layer's type of structure is assumed, and it may never have been made in that form. The whole upper layer is shifted along the cell's long diagonal, and at each shift only its mean place in the plane is held. Each stacking keeps its symmetry, which in the hollows is threefold. Barriers and stresses are read from a Fourier series through those energies and slopes. Real bilayers switch by moving their walls, so the barrier gives no coercive field. The FFT grids are set by hand, so that compared runs share them, and VASP warns wherever one is under its accurate size.", "definitions": "In the eclipsed stacking the facing anions lie over each other, and the hollow ones are a third and two thirds of the cell's long diagonal from it. A stacking's letters are its planes' sites from the bottom, with capitals for the anions and a space between layers. Two layers are parallel if the sites run the same way from the first plane of each to its second. The binding energy is against the layers alone on the same lattice, per area of one interface, and a spacing is between the facing planes of atoms. The potential's step is the electrostatic potential in the vacuum above less that below, and so is positive where the dipole points up. An electron's vacuum level is that much higher below than above. The polarisation is the dipole per area, which is ε₀ times the step. The moved electrons are those that cross the middle of a gap as the layers are put together.", "known_errors": ["Against measurements, r²SCAN+rVV10's mean absolute error, as a share of their mean, is 16% for the steps of BN's and four dichalcogenides' parallel stacks of 2 to 6 layers (chiefly Wang et al., arXiv:2108.07659, and Cao et al., arXiv:2407.20303; 14 values, mostly too low; 18% in changes between like cases, with 13 of 16 the right way; mark met); 2.8% for a BN bilayer's steps up to 1.7 GPa (arXiv:2609.30491; 5 values, mostly too high; 13% in changes between like cases, with 10 of 10 the right way; mark met); 6% for the splittings at K between the layers of WSe₂ (2 values; 36% in changes between like cases, with 1 of 1 the right way; mark met); 7% for bilayers' shear modes (10 values, mostly too low; 29% in changes between like cases, with 4 of 4 the right way; mark met); 6% for their breathing modes (7 values, mostly too low; 48% in changes between like cases, with 5 of 5 the right way; mark met); 51% for a shear wall's width in WS₂ (Weston et al., arXiv:1911.12664, who don't define it; 1 value, too high; mark missed); 0.3% for hexagonal layers' lattice constants, against their bulk crystals' (11 values, mostly too high; 2.2% in changes between like cases, with 53 of 53 the right way; mark met); 1.6% for the distances between layers' middles, against their bulk crystals' (13 values, mostly too high; 3.4% in changes between like cases, with 67 of 67 the right way; mark met). The marks are our own, and were set beforehand.", "Barriers and binding energies weren't checked against measurements. In an early sample of these bilayers, the bridge's energy differs from the RPA's by 6% (40 cases, and 30% at worst) in r²SCAN+rVV10, and by 77% (40 cases, mostly above, and 124% at worst) in HSE06-D3(BJ). Neither the RPA nor HSE06-D3(BJ) has its own spacings, on which that energy depends steeply.", "The LDA has no long-range dispersion. Its binding energies in an early sample of bilayers differ from r²SCAN+rVV10's by 34% (144 cases, mostly below, and 50% at worst).", "In an early sample, Quantum ESPRESSO differs from VASP by 7% (47 cases, mostly below, and at worst −9.9 against +1.9 mV) in the step, and 11% (56 cases, mostly below, and 18% at worst) in the bridge's energy. Each such percentage is the sum of the differences' sizes over the sum of the values'. A later case can differ by more than the sample's worst.", "A Janus layer's own step differs between the codes through Quantum ESPRESSO's potentials, which were made for PBE. In one MoSSe layer its step is 11% under VASP's with PseudoDojo's and 5% over with SG15's, while harder potentials move VASP's by under 2%.", "Band edges and gaps weren't checked against measurements. These methods' gaps, HSE06's included, are usually under a free layer's quasiparticle gap."], "layers_from_the_bottom": [{"layer": "SnSe₂", "structure": "octahedral (T)", "r²SCAN+rVV10": {"own_lattice_constant_A": 3.816, "strain_percent": 0.74, "size_of_its_own_step_V": 0.0}}, {"layer": "GaSe-type GaInSe₂ (Se–Ga–In–Se from the bottom)", "structure": "of GaSe's type", "r²SCAN+rVV10": {"own_lattice_constant_A": 3.873, "strain_percent": -0.74, "size_of_its_own_step_V": 0.282}}], "symmetry": "The two hollow stackings aren't related by symmetry, so they can differ in energy, and their dipoles needn't be opposite.", "lattice_constant_A": {"r²SCAN+rVV10": 3.844, "rev-vdW-DF2": 3.871, "optB86b-vdW": 3.862, "LDA": 3.797}, "binding_energy_in_the_lower_hollow_meV_per_A2": {"r²SCAN+rVV10": 15.45, "LDA": 11.6}, "stackings": {"first hollow": {"sites": "AbC AbbA", "spacing_A": {"r²SCAN+rVV10": 3.154, "rev-vdW-DF2": 2.997, "optB86b-vdW": 3.005, "LDA": 2.844}, "potential's_step_mV": {"r²SCAN+rVV10": -213.5, "rev-vdW-DF2": -103.9, "optB86b-vdW": -124.3, "LDA": -138.1, "HSE06-D3(BJ)": -237.8}, "upward_force_left_on_the_upper_layer_eV_per_A_per_cell": {"HSE06-D3(BJ)": -0.095}, "electrons_moved_up_1e12_per_cm2": {"r²SCAN+rVV10": [-2.07]}, "shear_mode_of_rigid_layers_per_cm": {"r²SCAN+rVV10": 14.7, "optB86b-vdW": 16.3, "LDA": 18.3}, "breathing_mode_of_rigid_layers_per_cm": {"r²SCAN+rVV10": 24.2, "rev-vdW-DF2": 24.8, "optB86b-vdW": 24.9, "LDA": 26.4}, "gap_eV": {"r²SCAN+rVV10": 0.734, "rev-vdW-DF2": 0.457, "rev-vdW-DF2 with spin–orbit coupling": 0.432, "optB86b-vdW": 0.484, "LDA": 0.432, "HSE06": 1.123}, "valence_and_conduction_edges_against_the_vacuum_above_eV": {"r²SCAN+rVV10": [-6.224, -5.49], "rev-vdW-DF2": [-6.059, -5.602], "rev-vdW-DF2 with spin–orbit coupling": [-6.015, -5.583], "optB86b-vdW": [-6.04, -5.556], "LDA": [-6.02, -5.588], "HSE06": [-6.469, -5.346]}, "their_places": {"r²SCAN+rVV10": ["0.25 of the way from Γ to K, with 15% and 85% on the layers from the bottom", "M, with 96% and 4% on the layers from the bottom"], "rev-vdW-DF2 with spin–orbit coupling": ["0.21 of the way from Γ to K, with 24% and 76% on the layers from the bottom", "M, with 94% and 6% on the layers from the bottom"], "HSE06": ["0.25 of the way from Γ to K, with 16% and 84% on the layers from the bottom", "M, with 97% and 3% on the layers from the bottom"]}}, "second hollow": {"sites": "AbC BccB", "energy_over_the_first_hollow_meV_per_cell": {"r²SCAN+rVV10": 2.33, "LDA": 10.79, "HSE06-D3(BJ)": 8.79}, "spacing_A": {"r²SCAN+rVV10": 3.199, "rev-vdW-DF2": 3.092, "optB86b-vdW": 3.095, "LDA": 2.95}, "potential's_step_mV": {"r²SCAN+rVV10": -197.6, "rev-vdW-DF2": -91.6, "optB86b-vdW": -111.4, "LDA": -121.0, "HSE06-D3(BJ)": -225.1}, "upward_force_left_on_the_upper_layer_eV_per_A_per_cell": {"HSE06-D3(BJ)": -0.09}, "electrons_moved_up_1e12_per_cm2": {"r²SCAN+rVV10": [-2.68]}, "shear_mode_of_rigid_layers_per_cm": {"r²SCAN+rVV10": 13.8, "optB86b-vdW": 13.9, "LDA": 15.4}, "breathing_mode_of_rigid_layers_per_cm": {"r²SCAN+rVV10": 25.4, "rev-vdW-DF2": 25.8, "optB86b-vdW": 25.9, "LDA": 27.8}, "gap_eV": {"r²SCAN+rVV10": 0.726, "rev-vdW-DF2": 0.45, "rev-vdW-DF2 with spin–orbit coupling": 0.424, "optB86b-vdW": 0.478, "LDA": 0.427, "HSE06": 1.12}, "valence_and_conduction_edges_against_the_vacuum_above_eV": {"r²SCAN+rVV10": [-6.236, -5.51], "rev-vdW-DF2": [-6.087, -5.637], "rev-vdW-DF2 with spin–orbit coupling": [-6.042, -5.618], "optB86b-vdW": [-6.068, -5.59], "LDA": [-6.061, -5.634], "HSE06": [-6.482, -5.362]}, "their_places": {"r²SCAN+rVV10": ["0.25 of the way from Γ to K, with 14% and 86% on the layers from the bottom", "M, with 97% and 3% on the layers from the bottom"], "rev-vdW-DF2 with spin–orbit coupling": ["0.21 of the way from Γ to K, with 21% and 79% on the layers from the bottom", "M, with 95% and 5% on the layers from the bottom"], "HSE06": ["0.25 of the way from Γ to K, with 14% and 86% on the layers from the bottom", "M, with 97% and 3% on the layers from the bottom"]}}, "bridge": {"sites": "midway between the hollows", "energy_over_the_first_hollow_meV_per_cell": {"r²SCAN+rVV10": 18.48, "LDA": 27.24, "HSE06-D3(BJ)": 31.57}, "spacing_A": {"r²SCAN+rVV10": 3.311, "LDA": 3.054}, "potential's_step_mV": {"r²SCAN+rVV10": -212.0, "LDA": -137.9, "HSE06-D3(BJ)": -235.1}, "upward_force_left_on_the_upper_layer_eV_per_A_per_cell": {"HSE06-D3(BJ)": -0.089}}, "eclipsed": {"sites": "AbC CaaC", "energy_over_the_first_hollow_meV_per_cell": {"r²SCAN+rVV10": 81.46, "LDA": 89.39, "HSE06-D3(BJ)": 132.57}, "spacing_A": {"r²SCAN+rVV10": 3.921, "rev-vdW-DF2": 3.81, "optB86b-vdW": 3.805, "LDA": 3.748}, "potential's_step_mV": {"r²SCAN+rVV10": -245.4, "rev-vdW-DF2": -156.7, "optB86b-vdW": -173.2, "LDA": -200.1, "HSE06-D3(BJ)": -256.3}, "upward_force_left_on_the_upper_layer_eV_per_A_per_cell": {"HSE06-D3(BJ)": -0.074}}}, "sliding_between_the_hollows": {"change_in_the_step_from_the_first_to_the_second_mV": {"r²SCAN+rVV10": 16.0, "rev-vdW-DF2": 12.4, "optB86b-vdW": 12.8, "LDA": 17.1, "HSE06-D3(BJ)": 12.7}, "half_the_change_in_polarisation_pC_per_m": {"r²SCAN+rVV10": 0.071, "rev-vdW-DF2": 0.055, "optB86b-vdW": 0.057, "LDA": 0.076, "HSE06-D3(BJ)": 0.056}, "methods_agree_on_that_change's_sign": "yes", "methods_agree_on_the_lower_hollow": "yes", "barrier_from_the_lower_hollow_meV_per_cell": {"r²SCAN+rVV10": 18.48, "LDA": 27.44}, "barrier_from_the_lower_hollow_meV_per_A2": {"r²SCAN+rVV10": 1.444, "LDA": 2.198}, "barrier_from_the_higher_hollow_meV_per_cell": {"r²SCAN+rVV10": 16.15, "LDA": 16.65}, "largest_shear_stress_out_of_the_lower_hollow_MPa": {"r²SCAN+rVV10": 330.0, "LDA": 485.0}}, "r²SCAN+rVV10_along_the_long_diagonal": {"shift_from_the_eclipsed_stacking_A": [0.0, 1.11, 2.219, 2.774, 3.329, 3.884, 4.439, 5.548], "energy_meV_per_cell": [81.46, 52.51, 0.0, 10.36, 18.48, 11.68, 2.33, 52.59], "spacing_A": [3.921, 3.606, 3.154, 3.238, 3.311, 3.268, 3.199, 3.609], "potential's_step_mV": [-245.4, -229.2, -213.5, -213.0, -212.0, -204.7, -197.6, -227.8]}, "r²SCAN+rVV10_structure_in_the_first_hollow": {"cell_A": [[3.329, -1.922, 0.0], [3.329, 1.922, 0.0], [0.0, 0.0, 26.0]], "fractional_positions": {"Se": "0.0000 0.0000 0.2803; 0.6667 0.6667 0.4012; 0.0000 0.0000 0.5225; 0.0000 0.0000 0.7189", "Sn": "0.3333 0.3333 0.3407", "Ga": "0.3333 0.3333 0.5659", "In": "0.3333 0.3333 0.6664"}}, "run_times": ["r²SCAN+rVV10 relaxation in VASP, 10 runs (3 to 4 atoms): 83 to 570 s each on 8 vCPUs (AMD EPYC, Intel Xeon).", "r²SCAN+rVV10 relaxation in VASP, 10 runs (4 to 7 atoms): 355 to 1,350 s each on 16 vCPUs (AMD EPYC, Intel Xeon).", "r²SCAN+rVV10 single point and bands in VASP, 2 runs (7 atoms): 221 to 264 s each on 32 vCPUs (AMD EPYC, Intel Xeon).", "r²SCAN+rVV10 single points in VASP, 2 runs (7 atoms): 787 to 923 s each on 16 vCPUs (AMD EPYC).", "rev-vdW-DF2 relaxation in VASP, 13 runs (3 to 7 atoms): 34 to 730 s each on 8 vCPUs (AMD EPYC).", "rev-vdW-DF2 relaxation in VASP, 5 runs (7 atoms): 311 to 422 s each on 16 vCPUs (AMD EPYC).", "rev-vdW-DF2 single point and bands in VASP, 2 runs (7 atoms): 103 to 197 s each on 16 vCPUs (AMD EPYC).", "rev-vdW-DF2 single point and bands with spin–orbit coupling in VASP, 2 runs (7 atoms): 486 to 752 s each on 32 vCPUs (AMD EPYC).", "rev-vdW-DF2 single points in VASP, 2 runs (7 atoms): 496 to 812 s each on 8 vCPUs (AMD EPYC).", "optB86b-vdW relaxation in VASP, 13 runs (3 to 7 atoms): 55 to 559 s each on 8 vCPUs (AMD EPYC, Intel Xeon).", "optB86b-vdW relaxation in VASP, 5 runs (7 atoms): 274 to 368 s each on 16 vCPUs (AMD EPYC).", "optB86b-vdW single point and bands in VASP, 2 runs (7 atoms): 148 to 162 s each on 16 vCPUs (AMD EPYC).", "optB86b-vdW single points in VASP, 2 runs (7 atoms): 601 to 789 s each on 8 vCPUs (AMD EPYC).", "LDA relaxation in VASP, 13 runs (3 to 7 atoms): 24 to 335 s each on 8 vCPUs (AMD EPYC, Intel Xeon).", "LDA relaxation in VASP, 5 runs (7 atoms): 380 to 430 s each on 16 vCPUs (AMD EPYC).", "LDA single point and bands in VASP, 2 runs (7 atoms): 173 to 191 s each on 16 vCPUs (AMD EPYC).", "LDA single points in VASP, 2 runs (7 atoms): 438 to 476 s each on 8 vCPUs (AMD EPYC).", "HSE06-D3(BJ) single point in VASP, 4 runs (7 atoms): 1,224 to 2,126 s each on 32 vCPUs (AMD EPYC, Intel Xeon).", "r²SCAN+rVV10 single points with spin in VASP, 2 runs (7 atoms): 662 to 735 s each on 16 vCPUs (AMD EPYC).", "r²SCAN+rVV10 single points of the layers, together and alone, in VASP, 2 runs (7 atoms): 311 to 340 s each on 16 vCPUs (AMD EPYC).", "r²SCAN+rVV10 relaxation in VASP (7 atoms): 852 s on 32 vCPUs (Intel Xeon)."]}